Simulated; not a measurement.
{"formula": "Ca3LaAs3", "space_group": "P2_13", "property": "band gap under pressure", "method": {"name": "r²SCAN+rVV10, from cells of slightly less and more volume with the shape and atoms relaxed, at 0 K", "program": "dft", "known_error": "In our tests of r²SCAN on nine mostly stiff crystals without moments, the gap's dE/d ln V was on average 1.0 eV from the measured one and its dE/dP 7 meV per GPa, though a soft crystal's error per GPa can be many times that."}, "notes": ["The remaining notes are on the crystal's structure and ground state.", "The gap in r²SCAN+rVV10 is typically 20 to 30% too narrow, by our tests."], "values": {"gap_slope_with_pressure_meV_per_GPa": -29.6, "gap_slope_with_log_volume_eV": 1.57, "least_direct_gap_slope_with_log_volume_eV": 1.57, "hydrostatic_bulk_modulus_GPa": 53.0}, "structure": {"cell": {"a": 9.005}, "sites": [["Ca", "4a", 0.0665, 0.0665, 0.0665], ["Ca", "4a", 0.5704, 0.5704, 0.5704], ["Ca", "4a", 0.8146, 0.8146, 0.8146], ["La", "4a", 0.3165, 0.3165, 0.3165], ["As", "12b", 0.0006, 0.7499, 0.1237]], "relaxed_in": "r²SCAN+rVV10", "starting_structure": "a calculated one from the Alexandria database"}, "ground_state": {"method": "r²SCAN+rVV10", "program": "dft", "energy_above_hull_meV_per_atom": 0, "band_gap_eV": 1.41, "magnetic_order": "none"}, "notes_on_the_results": {"notes": ["With 2% less and more volume (steps of 0.02 in ln V), and the shape and atoms relaxed, the pressure changes by +1.11 and −1.01 GPa, which is a bulk modulus of 53.0 GPa.", "The r²SCAN+rVV10 gap changes by −32 meV when squeezed and by +31 meV when stretched, so dE/d ln V is 1.57 eV and dE/dP is −29.6 meV per GPa.", "The gap stays direct, so the least direct gap has nearly the same slope."]}, "run_times": {"this_property": ["r²SCAN+rVV10 relaxation in a fixed cell, 3 runs (28 atoms, 54 k-points): from 18 s (1 step) to 36 s (4 steps) on 16 vCPUs (AMD EPYC), summing to 87 s.", "r²SCAN+rVV10 single point with band energies, 3 runs (28 atoms, 3×3×3 k-mesh, bands at 6 k-points): 11 to 13 s each on 16 vCPUs (AMD EPYC), summing to 37 s.", "Together these used 33 vCPU-minutes."]}}